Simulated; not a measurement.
{"about": "The threshold displacement energy is the least kinetic energy that one atom of a crystal has to be given for a defect to be left behind. It decides which ions and electrons damage the crystal in plasma etching, ion implantation and electron microscopy, and it depends strongly on the direction of the kick.", "case": "Mo, bonded to 6 S, in MoS2 (2H structure), kicked in one direction (about 3° off [1 1 −2 0], 46° from pointing at a bonded neighbour)", "series": ["Displacing Mo, bonded to 6 S, in MoS2 (2H structure), as the kick's direction (indexed in hexagonal axes) changes", "Displacing an atom A, bonded to 6 X, in crystals AX2 of the 2H structure, with the kick's direction fixed (about 3° off [1 1 −2 0], 46° from pointing at a bonded neighbour), as the crystal changes"], "method": "Born–Oppenheimer molecular dynamics in r²SCAN, in VASP (plane waves to 300 eV, the PAW files Mo_pv, S, the Γ point alone, no spin, and Gaussian smearing of 0.1 eV), in a cell of 168 atoms at the lattice constants of r²SCAN+rVV10. One atom of the relaxed crystal is given the kick, and our own velocity Verlet integrator moves the atoms on VASP's forces. Friction on the half of the atoms that lie farthest from the kick stands in for the rest of the crystal. A trajectory ends once every atom is back on a site of its own element, though not necessarily its first one, or once the damage has stopped changing. What is left is then relaxed, and counts as damage if an atom is still out of place and the cell lies over 0.5 eV above the perfect one. The kick is raised in strides of 20%, or more while no atom gets far, and the first stride that leaves damage is halved. Where an atom first went over 1.8 bonds and came back, at under two thirds of the threshold, the kicks 9.5% on either side are tried too. This direction was run again in a slightly larger cell of another shape. The first, which other directions use, repeats along the kick after only five metal atoms, and in MoS2 and WS2 kicks slid that whole endless row, which passed for damage. This is the bulk crystal, in which the next layer stops an atom that would leave a monolayer.", "limits": "The nuclei are classical and start at rest, with no thermal or zero-point motion, which would blur the threshold. The electrons stay in their lowest state without spin, so excited states and doping play no part. The cell as a whole is neutral, though a vacancy and an interstitial in it can take opposite charges. Damage counts as lasting if it's still there at the end, however small the barrier to its healing, so much of it may not survive at room temperature. A stronger kick doesn't always leave more damage, and a narrow window of damage can be missed between the kicks that were tried, or below them.", "tests_of_the_method": "The cell's size, the friction and the rules for ending a trajectory were tested without DFT, on 180 thresholds in eight classical models of Si, diamond, SiC, GaN, CdTe, quartz and MgO, against longer runs in cells of about 4,000 atoms with no friction, and with the damage relaxed in both. Of the thresholds for any damage, 60% were the same and 86% within 20%, but 8% differed by over a factor of 1.5, and those for a vacancy and an interstitial did about as well. In the same models a search in steps of 9.5% found a lower window of damage in a tenth of the cases, a median 30% lower. The PAW files' errors at short range are from two free atoms' energy in r²SCAN, in VASP at 400 eV, less that with all electrons, in PySCF. Of 24 relaxed vacancy–interstitial pairs that were drawn at random (in Al2O3, AlN, GaAs, Ge, MgO, Si3N4, SiC, SiGe, SiO2), and run for 0.5 ps at about 250 K, 24 lasted. ", "lab_check": "In crystals of this sort these thresholds haven't been checked against measurements. In oxides, the same method's least thresholds for O came out 60% and 72% under two measured ones.", "crystal_in_r²SCAN": {"name": "MoS2 (2H structure)", "axes_in_which_directions_are_indexed_Å": {"a": [3.173, 0.0, 0.0], "b": [-1.587, 2.748, 0.0], "c": [0.0, 0.0, 12.435]}, "volume_per_atom_Å³": 18.07, "masses_Da": {"Mo": 95.95, "S": 32.06}, "shortest_distance_between_the_supercell's_images_Å": 15.0, "the_struck_atom's_bonds_Å": {"S": [2.4, 2.4, 2.4, 2.4, 2.4, 2.4]}, "note": "The cell, and so its axes and volume, are r²SCAN+rVV10's.", "the_struck_atom's_Bader_charge": 1.23, "mean_Bader_charges": {"Mo": 1.23, "S": -0.61}}, "direction": {"name": "about 3° off [1 1 −2 0], 46° from pointing at a bonded neighbour", "unit_vector": [0.502, 0.863, 0.052], "atoms_near_its_line": [{"element": "S", "ahead_Å": 1.5, "aside_Å": 1.88}, {"element": "S", "ahead_Å": 1.66, "aside_Å": 1.73}, {"element": "Mo", "ahead_Å": 3.17, "aside_Å": 0.17}, {"element": "S", "ahead_Å": 3.26, "aside_Å": 2.29}, {"element": "S", "ahead_Å": 4.67, "aside_Å": 2.03}, {"element": "S", "ahead_Å": 4.83, "aside_Å": 1.6}]}, "threshold_displacement_energy_in_r²SCAN": {"for_any_lasting_damage": {"eV": 41.0, "between_eV": [39.1, 42.8]}, "for_a_vacancy_and_an_interstitial": {"eV": 53.8, "between_eV": [51.4, 56.3]}, "about": "Each is the middle of the two kicks that it lies between. The second needs an empty site: one that is left over when as many sites as possible are each given an atom of their own, within 0.8 of their shortest bond, or 0.65 for an atom of another element that has a nearer site. The second is usually sought up to three times the first, or 153 eV. The first also counts switched bonds and swapped atoms, if they cost over 0.5 eV. Either counts damage among any of the crystal's elements, and not only the struck one."}, "kicks_tried_in_r²SCAN": [{"kick_eV": 6.91, "outcome": "no damage: the crystal healed", "farthest_move_of_the_struck_atom_Å": 0.83, "most_kinetic_energy_of_another_atom_eV": 0.8, "fs": 50, "steps": 13, "drift_in_energy_as_percent_of_the_kick": 0.3}, {"kick_eV": 11.9, "outcome": "no damage: the crystal healed", "farthest_move_of_the_struck_atom_Å": 1.18, "most_kinetic_energy_of_another_atom_eV": 1.6, "fs": 96, "steps": 25, "drift_in_energy_as_percent_of_the_kick": -0.3}, {"kick_eV": 17.2, "outcome": "no damage: the crystal healed", "farthest_move_of_the_struck_atom_Å": 1.7, "most_kinetic_energy_of_another_atom_eV": 3.0, "fs": 264, "steps": 65, "drift_in_energy_as_percent_of_the_kick": -0.2}, {"kick_eV": 20.6, "outcome": "no damage: the crystal healed", "farthest_move_of_the_struck_atom_Å": 1.85, "most_kinetic_energy_of_another_atom_eV": 4.5, "fs": 351, "steps": 90, "drift_in_energy_as_percent_of_the_kick": -0.5}, {"kick_eV": 24.8, "outcome": "no damage: the crystal healed", "farthest_move_of_the_struck_atom_Å": 2.01, "most_kinetic_energy_of_another_atom_eV": 6.7, "fs": 382, "steps": 102, "drift_in_energy_as_percent_of_the_kick": -0.3}, {"kick_eV": 29.7, "outcome": "no damage: the crystal healed", "farthest_move_of_the_struck_atom_Å": 2.12, "most_kinetic_energy_of_another_atom_eV": 9.9, "fs": 570, "steps": 142, "drift_in_energy_as_percent_of_the_kick": -0.5}, {"kick_eV": 35.7, "outcome": "no damage: the crystal healed", "farthest_move_of_the_struck_atom_Å": 2.21, "most_kinetic_energy_of_another_atom_eV": 14.2, "fs": 610, "steps": 152, "drift_in_energy_as_percent_of_the_kick": -0.6}, {"kick_eV": 39.1, "outcome": "no damage: the crystal healed", "farthest_move_of_the_struck_atom_Å": 2.25, "most_kinetic_energy_of_another_atom_eV": 16.8, "fs": 912, "steps": 214, "drift_in_energy_as_percent_of_the_kick": -0.6}, {"kick_eV": 42.8, "outcome": "damage with no empty site (atoms between sites or sharing one: 3 Mo)", "farthest_move_of_the_struck_atom_Å": 2.29, "most_kinetic_energy_of_another_atom_eV": 19.8, "stored_energy_eV": 11.73, "fs": 949, "steps": 232, "drift_in_energy_as_percent_of_the_kick": -0.8}, {"kick_eV": 51.4, "outcome": "no damage: the crystal healed", "farthest_move_of_the_struck_atom_Å": 2.36, "most_kinetic_energy_of_another_atom_eV": 27.1, "fs": 646, "steps": 187, "drift_in_energy_as_percent_of_the_kick": -0.9}, {"kick_eV": 56.3, "outcome": "damage (empty sites: 1 Mo and 1 S; atoms between sites or sharing one: 2 Mo and 2 S)", "farthest_move_of_the_struck_atom_Å": 2.88, "most_kinetic_energy_of_another_atom_eV": 31.3, "stored_energy_eV": 15.69, "fs": 1379, "steps": 322, "drift_in_energy_as_percent_of_the_kick": -1.2}, {"kick_eV": 61.6, "outcome": "damage (empty sites: 1 Mo; atoms between sites or sharing one: 1 Mo and 2 S)", "farthest_move_of_the_struck_atom_Å": 2.43, "most_kinetic_energy_of_another_atom_eV": 36.1, "stored_energy_eV": 12.63, "fs": 1467, "steps": 354, "drift_in_energy_as_percent_of_the_kick": -1.1}], "course_of_the_weakest_damaging_kick_in_r²SCAN": {"kick_eV": 42.8, "columns": ["fs", "the struck atom's distance from its site, Å", "its kinetic energy, eV", "the cell's potential energy, eV"], "rows": [[6.13, 0.56, 38.85, 3.88], [10.04, 0.89, 33.51, 8.65], [14.28, 1.23, 27.42, 12.8], [20.85, 1.66, 15.86, 18.81], [31.63, 2.01, 1.87, 16.04], [44.69, 2.14, 0.74, 22.77], [68.37, 2.27, 0.22, 27.26], [102.25, 2.2, 0.25, 29.09], [151.94, 2.05, 0.67, 31.38], [227.16, 1.5, 0.67, 29.58], [342.61, 0.43, 0.63, 23.46], [509.15, 0.34, 0.07, 24.37], [767.49, 0.2, 0.2, 20.04]], "highest_potential_energy": {"eV": 32.08, "as_percent_of_the_kick": 75, "fs": 86.0, "the_struck_atom's_distance_from_its_site_Å": 2.28}, "most_kinetic_energy_of_another_atom": {"element": "Mo", "eV": 19.77, "fs": 35.2}, "closest_approaches_Å": {"Mo–Mo": 1.58, "Mo–S": 1.8, "S–S": 1.73}, "error_of_the_PAW_files_for_two_free_atoms_that_close_as_percent_of_the_kick": {"Mo–Mo": -3.2, "Mo–S": -0.1, "S–S": -0.3}}, "what_it_leaves_in_r²SCAN": {"kick_eV": 42.8, "the_struck_atom_ends": "on its own site, 0.1 Å from its start", "empty_sites": [], "atoms_out_of_place": 3, "those_atoms": [{"atom": "another Mo (number 6)", "moved_Å": 1.64, "nearest_site": "Mo", "from_that_site_Å": 1.61, "neighbours_Å": [["S", 2.23], ["S", 2.23], ["S", 2.5], ["S", 2.5], ["S", 2.61], ["S", 2.61], ["Mo", 2.66], ["Mo", 3.07]]}, {"atom": "another Mo (number 18)", "moved_Å": 1.53, "nearest_site": "Mo", "from_that_site_Å": 1.53, "neighbours_Å": [["S", 2.21], ["S", 2.21], ["S", 2.59], ["S", 2.59], ["S", 2.66], ["S", 2.66], ["Mo", 2.68], ["Mo", 2.87]]}, {"atom": "another Mo (number 42)", "moved_Å": 1.31, "nearest_site": "Mo", "from_that_site_Å": 1.31, "neighbours_Å": [["S", 2.36], ["S", 2.36], ["S", 2.45], ["S", 2.45], ["Mo", 2.48], ["Mo", 2.5], ["S", 2.58], ["S", 2.58]]}], "atoms_that_took_a_like_atom's_site": 0, "stored_energy_eV": 11.73, "stored_as_percent_of_the_kick": 27}, "what_the_weakest_kick_that_empties_a_site_leaves_in_r²SCAN": {"kick_eV": 56.3, "the_struck_atom_ends": "sharing a site of S with an atom of S, 2.0 Å from its start", "empty_sites": [{"element": "Mo", "from_the_struck_atom's_site_Å": 0.0}, {"element": "S", "from_the_struck_atom's_site_Å": 8.14}], "atoms_out_of_place": 4, "those_atoms": [{"atom": "another S (number 111)", "moved_Å": 2.05, "nearest_site": "S", "from_that_site_Å": 1.62, "from_the_nearest_empty_site_or_its_periodic_image_Å": 4.14, "neighbours_Å": [["S", 1.9]]}, {"atom": "the struck Mo (number 0)", "moved_Å": 2.0, "nearest_site": "S", "from_that_site_Å": 1.19, "from_the_nearest_empty_site_or_its_periodic_image_Å": 2.0, "shares_that_site_with_number": 112, "neighbours_Å": [["S", 2.2], ["S", 2.22], ["S", 2.42], ["S", 2.48], ["S", 2.59], ["Mo", 2.79], ["Mo", 2.92], ["Mo", 3.08]]}, {"atom": "another Mo (number 6)", "moved_Å": 1.32, "nearest_site": "Mo", "from_that_site_Å": 1.32, "from_the_nearest_empty_site_or_its_periodic_image_Å": 4.07, "neighbours_Å": [["S", 2.26], ["S", 2.32], ["S", 2.45], ["Mo", 2.45], ["S", 2.46], ["S", 2.56], ["Mo", 2.62], ["Mo", 2.79]]}, {"atom": "another S (number 112)", "moved_Å": 1.26, "nearest_site": "S", "from_that_site_Å": 1.26, "from_the_nearest_empty_site_or_its_periodic_image_Å": 2.53, "shares_that_site_with_number": 0, "neighbours_Å": [["Mo", 2.22], ["S", 2.23], ["Mo", 2.52]]}], "atoms_that_took_a_like_atom's_site": 2, "stored_energy_eV": 15.69, "stored_as_percent_of_the_kick": 28}, "energies_by_method": {"about": "Single points in VASP, without spin, on the r²SCAN structures from the kick of 42.8 eV, each less the perfect cell's energy in the same method. They show how far the methods agree on the energies behind the threshold, and aren't thresholds themselves.", "potential_energy_of_its_highest_frame": {"r²SCAN": {"eV": 32.08}, "PBEsol": {"eV": 30.06, "percent_over_r²SCAN": -6.3}, "RPBE": {"eV": 30.49, "percent_over_r²SCAN": -4.9}, "HSE06": {"eV": 33.63, "percent_over_r²SCAN": 4.9}, "with_other_settings": {"r²SCAN on four k-points": {"eV": 32.1, "percent_over_r²SCAN": 0.1}}, "the_methods_agree_on_its_sign": true}, "energy_stored_in_the_relaxed_damage": {"r²SCAN": {"eV": 11.73}, "PBEsol": {"eV": 11.17, "percent_over_r²SCAN": -4.7}, "RPBE": {"eV": 11.43, "percent_over_r²SCAN": -2.6}, "HSE06": {"eV": 12.0, "percent_over_r²SCAN": 2.3}, "with_other_settings": {"r²SCAN on four k-points": {"eV": 11.76, "percent_over_r²SCAN": 0.2}}, "the_methods_agree_on_its_sign": true}, "spin": "In r²SCAN, a start from parallel moments on the atoms around the damage finds no lower state with spin."}, "projectiles_from_r²SCAN's_threshold_for_any_damage": {"about": "The least energy with which each could hand a free atom of this element 41.0 eV, in one head-on collision. These aren't a real ion's thresholds: it loses energy on its way in and pushes on several atoms at once, but in a compound can hand on more by way of another element's atom.", "ions_eV": {"H": 996.0, "He": 267.0, "B": 113.0, "F": 74.3, "Ar": 49.4, "As": 41.6, "Xe": 42.0}, "electron_keV": 936.0}, "doubts": ["Some of these results are doubtful; see the notes after them."], "structures": {"about": "Lengths are in Å, positions are Cartesian, and atoms are counted from 0.", "primitive_cell": {"symbols": ["Mo", "Mo", "S", "S", "S", "S"], "cell": [[3.1732, 0.0, 0.0], [-1.5866, 2.7481, 0.0], [0.0, 0.0, 12.4355]], "positions": [[0.0, 1.832, 3.1089], [1.5866, 0.916, 9.3266], [0.0, 1.832, 7.7709], [1.5866, 0.916, 4.6646], [1.5866, 0.916, 1.5531], [0.0, 1.832, 10.8823]]}, "struck_atom_of_the_primitive_cell": 0, "supercell_in_primitive_vectors": [[1, 3, -1], [3, 3, 1], [6, 2, 0]], "struck_atom_of_the_supercell": {"number": 0, "starts_at": [0.0, 1.832, 3.109]}, "supercell_after_the_kick_of_42.8_eV": {"symbols": ["Mo", "Mo", "S", "S", "S", "S", "Mo", "Mo", "S", "S", "S", "S", "Mo", "Mo", "S", "S", "S", "S", "Mo", "Mo", "S", "S", "S", "S", "Mo", "Mo", "S", "S", "S", "S", "Mo", "Mo", "S", "S", "S", "S", "Mo", "Mo", "S", "S", "S", "S", "Mo", "Mo", "S", "S", "S", "S", "Mo", "Mo", "S", "S", "S", "S", "Mo", "Mo", "S", "S", "S", "S", "Mo", "Mo", "S", "S", "S", "S", "Mo", "Mo", "S", "S", "S", "S", "Mo", "Mo", "S", "S", "S", "S", "Mo", "Mo", "S", "S", "S", "S", "Mo", "Mo", "S", "S", "S", "S", "Mo", "Mo", "S", "S", "S", "S", "Mo", "Mo", "S", "S", "S", "S", "Mo", "Mo", "S", "S", "S", "S", "Mo", "Mo", "S", "S", "S", "S", "Mo", "Mo", "S", "S", "S", "S", "Mo", "Mo", "S", "S", "S", "S", "Mo", "Mo", "S", "S", "S", "S", "Mo", "Mo", "S", "S", "S", "S", "Mo", "Mo", "S", "S", "S", "S", "Mo", "Mo", "S", "S", "S", "S", "Mo", "Mo", "S", "S", "S", "S", "Mo", "Mo", "S", "S", "S", "S", "Mo", "Mo", "S", "S", "S", "S"], "cell": [[-1.5866, 8.2442, -12.4355], [4.7598, 8.2442, 12.4355], [15.8659, 5.4961, 0.0]], "positions": [[-0.06, 1.92, 3.11], [1.58, 0.92, 9.32], [-0.01, 1.83, 7.77], [1.58, 1.11, 4.66], [1.59, 1.11, 1.55], [0.0, 1.83, 10.88], [2.69, 5.79, 3.11], [3.17, 3.67, 9.32], [1.59, 4.58, 7.77], [3.2, 3.84, 4.58], [3.2, 3.84, 1.65], [1.59, 4.58, 10.87], [5.0, 4.49, 3.11], [6.35, 3.67, 9.33], [4.77, 4.58, 7.77], [6.5, 3.6, 4.72], [6.5, 3.6, 1.51], [4.76, 4.59, 10.88], [4.21, 8.45, 3.11], [4.76, 6.41, 9.32], [3.18, 7.33, 7.77], [4.75, 6.4, 4.59], [4.75, 6.4, 1.63], [3.17, 7.33, 10.87], [1.61, 10.09, 3.11], [3.17, 9.16, 9.32], [1.58, 10.08, 7.78], [3.04, 9.19, 4.84], [3.04, 9.19, 1.38], [1.59, 10.08, 10.88], [8.05, 4.49, 3.11], [9.52, 3.66, 9.33], [7.94, 4.58, 7.78], [9.61, 3.57, 4.67], [9.61, 3.57, 1.55], [7.93, 4.59, 10.88], [6.54, 7.12, 3.11], [7.93, 6.41, 9.33], [6.35, 7.33, 7.77], [8.06, 6.29, 4.71], [8.06, 6.28, 1.51], [6.34, 7.34, 10.88], [5.83, 10.83, 3.11], [6.35, 9.16, 9.32], [4.76, 10.08, 7.77], [6.32, 8.99, 4.64], [6.32, 8.99, 1.58], [4.76, 10.08, 10.88], [3.17, 12.97, 3.11], [4.76, 11.91, 9.32], [3.17, 12.83, 7.77], [4.76, 12.2, 4.7], [4.76, 12.2, 1.51], [3.17, 12.83, 10.88], [9.59, 7.23, 3.11], [11.11, 6.41, 9.33], [9.52, 7.33, 7.78], [11.16, 6.33, 4.68], [11.16, 6.33, 1.55], [9.52, 7.34, 10.88], [8.1, 9.79, 3.11], [9.52, 9.16, 9.32], [7.93, 10.08, 7.77], [9.59, 9.03, 4.73], [9.6, 9.03, 1.49], [7.93, 10.08, 10.88], [6.27, 13.27, 3.11], [7.93, 11.91, 9.32], [6.35, 12.83, 7.77], [7.71, 11.8, 4.58], [7.71, 11.8, 1.64], [6.35, 12.82, 10.88], [4.77, 15.78, 3.11], [6.34, 14.66, 9.33], [4.75, 15.58, 7.77], [6.35, 14.95, 4.73], [6.35, 14.95, 1.49], [4.75, 15.58, 10.87], [12.68, 7.31, 3.11], [14.28, 6.41, 9.33], [12.69, 7.33, 7.78], [14.26, 6.43, 4.67], [14.26, 6.43, 1.55], [12.69, 7.33, 10.88], [11.06, 10.03, 3.11], [12.69, 9.16, 9.33], [11.11, 10.08, 7.77], [12.64, 9.14, 4.67], [12.64, 9.13, 1.55], [11.1, 10.08, 10.88], [9.42, 12.78, 3.11], [11.1, 11.91, 9.32], [9.52, 12.82, 7.77], [11.01, 11.89, 4.65], [11.01, 11.88, 1.57], [9.52, 12.82, 10.88], [7.95, 15.69, 3.11], [9.52, 14.65, 9.32], [7.93, 15.58, 7.78], [9.49, 14.63, 4.65], [9.49, 14.63, 1.57], [7.93, 15.57, 10.88], [6.36, 18.43, 3.11], [7.93, 17.41, 9.33], [6.35, 18.32, 7.77], [7.98, 17.52, 4.66], [7.98, 17.52, 1.57], [6.34, 18.33, 10.87], [14.22, 10.03, 3.11], [15.86, 9.16, 9.32], [14.28, 10.07, 7.77], [15.78, 9.19, 4.64], [15.78, 9.18, 1.57], [14.28, 10.08, 10.88], [12.63, 12.78, 3.11], [14.28, 11.91, 9.32], [12.69, 12.82, 7.77], [14.22, 11.88, 4.65], [14.22, 11.88, 1.57], [12.69, 12.82, 10.87], [11.11, 15.52, 3.11], [12.69, 14.65, 9.32], [11.1, 15.57, 7.77], [12.69, 14.61, 4.66], [12.69, 14.61, 1.56], [11.11, 15.56, 10.88], [9.62, 18.33, 3.11], [11.11, 17.4, 9.33], [9.52, 18.32, 7.78], [11.16, 17.34, 4.66], [11.16, 17.34, 1.56], [9.52, 18.32, 10.88], [15.83, 12.79, 3.11], [17.45, 11.91, 9.32], [15.86, 12.83, 7.77], [17.29, 11.93, 4.83], [17.29, 11.92, 1.39], [15.87, 12.82, 10.88], [14.29, 15.53, 3.11], [15.87, 14.66, 9.33], [14.28, 15.57, 7.77], [15.88, 14.63, 4.63], [15.88, 14.63, 1.59], [14.28, 15.57, 10.88], [12.76, 18.25, 3.11], [14.28, 17.4, 9.33], [12.69, 18.32, 7.78], [14.34, 17.35, 4.67], [14.34, 17.35, 1.55], [12.69, 18.32, 10.89], [15.92, 18.3, 3.11], [17.45, 17.41, 9.33], [15.86, 18.32, 7.78], [17.52, 17.43, 4.65], [17.52, 17.43, 1.56], [15.87, 18.32, 10.88], [14.34, 21.01, 3.11], [15.86, 20.15, 9.33], [14.28, 21.07, 7.78], [15.91, 20.12, 4.67], [15.91, 20.12, 1.55], [14.28, 21.07, 10.89], [17.45, 21.11, 3.11], [19.04, 20.15, 9.33], [17.45, 21.07, 7.78], [19.06, 20.3, 4.66], [19.05, 20.3, 1.56], [17.45, 21.07, 10.88]]}}, "notes_on_the_results": {"doubts": ["At 42.8 eV a Mo–Mo distance fell to 1.58 Å, where these PAW files put two free atoms' energy 1.4 eV (3% of the kick) under that with all electrons.", "At 51.4 eV a Mo–Mo distance fell to 1.51 Å, where these PAW files put two free atoms' energy 2.1 eV (4% of the kick) under that with all electrons.", "At 56.3 eV a Mo–Mo distance fell to 1.48 Å, where these PAW files put two free atoms' energy 2.5 eV (4% of the kick) under that with all electrons.", "At 42.8 eV an atom ends 0.68 bonds from its own site, close to where that site would count as empty or not, so the threshold for a vacancy may rest on our choice of that limit.", "At 56.3 eV one of the 2 sites that count as empty has its own atom only 0.83 bonds away, so there may be one vacancy fewer.", "The damage at 42.8 eV lies in a narrow window, since the next stronger kick that was tried, 51.4 eV, left none."]}, "run_times": ["r²SCAN+rVV10 relaxation of the crystal's own cell in VASP (6 atoms): 153 s on 16 vCPUs (AMD EPYC).", "r²SCAN relaxation in VASP (168 atoms): 614 s on 32 vCPUs (AMD EPYC).", "a leg of a r²SCAN trajectory in VASP, 18 runs (168 atoms): 600 to 7,276 s each on 32 vCPUs (AMD EPYC, Intel Xeon).", "r²SCAN relaxation after a trajectory, in VASP, 3 runs (168 atoms): 527 to 789 s each on 32 vCPUs (AMD EPYC, Intel Xeon).", "single points in VASP (r²SCAN, PBEsol, RPBE), 3 runs (168 atoms): 302 to 492 s each on 32 vCPUs (AMD EPYC, Intel Xeon).", "single point in VASP (r²SCAN), 4 runs (168 atoms): 411 to 1,173 s each on 32 vCPUs (AMD EPYC, Intel Xeon).", "single points in VASP (r²SCAN, HSE06), 3 runs (168 atoms): 2,937 to 4,126 s each on 32 vCPUs (AMD EPYC).", "r²SCAN single point in VASP, with Bader's charges by critic2 (168 atoms): 281 s on 32 vCPUs (AMD EPYC)."]}